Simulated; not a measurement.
{"formula": "K2AgF4", "space_group": "Cmce", "property": "electric field gradients and quadrupole couplings", "method": {"name": "r²SCAN", "program": "dft", "known_error": "In our tests on 74 crystals, none a known magnet or with a U, 83 quadrupole couplings lay typically 10% from the measured ones, but small ones can be far off, and in four salts with nearly degenerate d orbitals Fe's Mössbauer splittings were mostly 1.6 to 3 times too large."}, "notes": ["The gradients are for atoms at rest. Vzz is the tensor's principal value of largest size. A coupling is the size of eQVzz/h, for the isotope's tabulated quadrupole moment Q (Stone, IAEA, INDC(NDS)-0833, 2021). A site's number counts its element's sites in the structure's order.", "The gradients are those of the magnetic state, whose order, uneven filling of the orbitals or slight distortion can give a site a gradient or an asymmetry that the structure's symmetry forbids. Where it makes a site's atoms differ, the largest is given. An NQR line leaves out the hyperfine field of that order, which would split it.", "The remaining notes are on the crystal's structure and ground state.", "A real form can lie above another if it is made at high pressure or temperature. DFT can also misrank two forms, as r²SCAN puts rutile above anatase, and hcp Co above bcc.", "Without a U, r²SCAN can turn an insulating oxide or halide with moments into a metal.", "r²SCAN can give a metal moments that are too large, or that the real one lacks, and can choose the wrong order."], "caution": "Some of these results are doubtful; see the notes after them.", "values": {"sites": {"K": {"Vzz_1e21_V_per_m2": 1.02, "asymmetry": 0.4, "Vzz_axis": "along a", "isotope": "39K", "quadrupole_coupling_size_MHz": 1.49, "highest_NQR_line_MHz": 0.764}, "Ag": {"Vzz_1e21_V_per_m2": 5.81, "asymmetry": 0.18}, "F1": {"Vzz_1e21_V_per_m2": 11.6, "asymmetry": 0.06}, "F2": {"Vzz_1e21_V_per_m2": 9.22, "asymmetry": 0.11}}}, "structure": {"cell": {"a": 5.984, "b": 12.755, "c": 6.447}, "sites": [["K", "8f", 0, 0.1401, 0.4736], ["Ag", "4a", 0, 0, 0], ["F", "8e", 0.25, 0.48, 0.25], ["F", "8f", 0, 0.1642, 0.0634]], "relaxed_in": "r²SCAN", "starting_structure": "a measured one from the Crystallography Open Database"}, "ground_state": {"method": "r²SCAN", "program": "dft", "energy_above_hull_meV_per_atom": 20, "magnetic_order": "ferromagnetic", "kind_of_order_is_decided_in_this_method": false}, "notes_on_the_results": {"notes": ["At Ag, F1 and F2, a coarser mesh of k-points may change the gradient by up to a quarter, or by 0.04 × 10²¹ V/m² where it is small.", "The remaining notes are on the crystal's structure and ground state.", "The crystal lies 20 meV per atom above another structure of this formula, one from the Materials Project in space group P2_1/c.", "The magnetic order is undecided, since the lowest states are too close to rank with confidence."]}, "run_times": {"this_property": ["r²SCAN single point with electric field gradients, 2 runs (14 atoms, spin-polarised): 24 s (360 k-points) and 42 s (768 k-points) on 16 vCPUs (AMD EPYC)."]}}